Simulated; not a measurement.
{"formula": "CuHgSeBr", "space_group": "Pmma", "property": "point defect", "of": {"defect": "O on Br's site", "site": ["Br", "2e", 0.25, 0, 0.4878]}, "method": {"name": "HSE06 supercell at one k-point, with the atoms held where r²SCAN+rVV10 left them after a search in PBEsol, and corrected for its size", "program": "VASP 6.6.1, with our DFT code for the band gap and the permittivities, and pydefect 0.10.1 for the correction", "known_error": "Only two deep acceptors' levels were checked, which were 0.06 and 0.13 eV deeper than measured; it binds localised holes less deeply than our study in r²SCAN, by up to 2 eV in the widest gaps."}, "notes": ["Charges from +1 to −1 were calculated, in a supercell of 48 atoms whose images lie 9.6 Å apart. There, at one mean-value k-point, away from Γ, VASP relaxed twelve defect structures with PBEsol, and then, with r²SCAN+rVV10, the best at each charge that the defect held. A relaxation stops, often at its first step in the second functional, once it is predicted to gain under 4 meV more in the first or 8 meV in the second, and that gain is counted. One that runs out of steps may have up to 50 meV left. The size correction (after Kumagai and Oba) uses a static permittivity of 9.1 to 13.5 by axis. Of two sites it is on the one that is lowest at a charge of −1, by 0.37 eV in PBEsol. Its other charges were started only there, and on another site its levels may differ.", "VASP then ran HSE06 on three of the defect's structures and on the perfect cell, with the atoms held. Those are the states that were stable in r²SCAN or might become so, and the hybrid hasn't tested any other charge. The valence-band top is the perfect cell's highest level, moved by r²SCAN's step from its k-point to the true top, and the gap of 1.8 eV is HSE06's by our DFT code. These values leave out spin–orbit coupling, which hardly changes the ground state's gap.", "Only the nearest neighbours are listed, so longer bonds may be left out.", "The remaining notes are on the crystal's structure and ground state.", "r²SCAN binds monovalent Cu in halides too weakly against divalent Cu and the metal, by 0.3 to 0.5 eV for each Cu atom in our tests against measurement. So it makes the real CuCl, CuBr and CuI unstable, and halides with less Cu too stable.", "r²SCAN+rVV10 puts Cu's and Ag's filled d levels too high, so such a compound's gap is typically 0.6 to 1.1 eV too narrow, and can close."], "values": {"host_band_gap_eV": 1.82, "stable_charges": [0, -1], "further_charges_may_be_stable": true, "transition_levels": [{"charges": "0/-1", "above_valence_band_eV": 0.58, "below_conduction_band_eV": 1.23}]}, "structure": {"cell": {"a": 9.883, "b": 4.264, "c": 9.631}, "sites": [["Cu", "4i", 0.1109, 0, 0.279], ["Hg", "2b", 0, 0.5, 0], ["Hg", "2f", 0.25, 0.5, 0.7152], ["Se", "4j", -0.004, 0.5, 0.7399], ["Br", "2e", 0.25, 0, 0.0486], ["Br", "2e", 0.25, 0, 0.4878]], "relaxed_in": "r²SCAN+rVV10", "starting_structure": "a measured one from the Crystallography Open Database"}, "ground_state": {"method": "r²SCAN+rVV10", "program": "our DFT code", "energy_above_hull_meV_per_atom": 23, "magnetic_order": "none"}, "notes_on_the_results": {"notes": ["As the Fermi level rises through the gap, the defect's charge goes from 0 to −1. (0/−1) lies 0.58 eV above the valence-band top and 1.23 eV below the conduction-band bottom. No positive state was found to be stable in the gap (but no starting structure put a second hole into the first one's distortion).", "Counting from the valence-band top, the study from r²SCAN+rVV10's energies, in the same gap, has (0/−1) at 0.46 eV. That study's energy at a charge of 0 isn't plain r²SCAN's, whose self-interaction tends to spread a carrier. The trapped hole's energy is taken from its orbital, as calculated in the same structure without that carrier.", "At a charge of −1, it has 2 Cu at 1.92 Å, where Br had 2 Cu at 2.44 Å, and 2 Hg atoms have moved 0.7 Å towards the defect's site. At a charge of 0, with one unpaired electron and 79% of the atoms' spin on one O and two Cu, it has 2 Cu at 1.86 Å, where Br had 2 Cu at 2.44 Å, and 2 Cu atoms have moved 0.7 to 0.8 Å towards the defect's site.", "With self-interaction taken out, the study in r²SCAN traps a hole 0.46 eV from the valence-band top, at a charge of 0. Methods can differ by half an eV or more on such a carrier, even on one structure."]}, "run_times": {"this_property": ["Our DFT code, r²SCAN single point, 2 runs (16 atoms): 16 s (24 k-points) and 31 s (108 k-points) on 4 vCPUs (AMD EPYC).", "Our DFT code, r²SCAN single point with band energies (16 atoms, 72 k-points, bands at 81 k-points): 34 s on 16 vCPUs (AMD EPYC).", "Our DFT code, r²SCAN single point with band energies (16 atoms, 72 k-points, bands at 4 k-points): 26 s on 4 vCPUs (AMD EPYC).", "Our DFT code, HSE06 single point with band energies (16 atoms, 63 k-points, bands at 2 k-points): 2.1 min on 32 vCPUs (AMD EPYC).", "Our DFT code, r²SCAN single point with band energies (16 atoms, 63 k-points, bands at 4 k-points): 15 s on 4 vCPUs (AMD EPYC).", "Our DFT code, r²SCAN DFPT Γ-point phonons, permittivity and Born charges with their ground state (16 atoms, 72 k-points, further k-points of its own for the field's response): 3.1 min on 16 vCPUs (AMD EPYC).", "pydefect, finite-size charge corrections, 17 runs: 2 to 5 s each on 4 vCPUs (AMD EPYC), summing to 51 s.", "Its runs, timed or not, include those on the perfect crystal, and the semilocal search for the defect's structures."]}}